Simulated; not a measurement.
{"formula": "Ca2AgZn7", "space_group": "P-4m2", "property": "Bader charges", "method": {"name": "r²SCAN, with Bader's analysis of the density", "program": "our DFT code", "known_error": "In our tests on over 100 crystals, our DFT code's and VASP's mean charges of an element differed by 0.01 e in the median, and by about 0.3 e at most, in perchlorates, where our DFT code's match a calculation with all the electrons."}, "notes": ["Sites are numbered by element in the order of the structure's list, and are given only where an element's atoms differ by 0.05 e or more.", "A Bader charge is not an oxidation state: in a salt it's usually smaller, and in an alloy it also counts how the atoms share the space.", "Our own script averages the atoms' charges, and gives any maximum of the density on a bond between two like atoms of a non-metal or metalloid to those atoms.", "Electrons between the atoms, as in an electride, count as an atom's unless the density has a maximum there."], "values": {"mean_charges_e": {"Ca": 1.4, "Ag": -0.56, "Zn": -0.32}, "charges_of_unlike_sites_e": {"Zn1": -0.14, "Zn2": -0.23, "Zn3": -0.23, "Zn4": -0.49, "Zn5": -0.34}, "mean_basin_volumes_Å3": {"Ca": 14.6, "Ag": 23.0, "Zn": 19.5}}, "structure": {"cell": {"a": 4.159, "c": 10.93}, "sites": [["Ca", "2g", 0, 0.5, 0.2563], ["Ag", "1a", 0, 0, 0], ["Zn", "1b", 0.5, 0.5, 0], ["Zn", "1c", 0.5, 0.5, 0.5], ["Zn", "1d", 0, 0, 0.5], ["Zn", "2g", 0, 0.5, 0.6321], ["Zn", "2g", 0, 0.5, 0.8577]], "relaxed_in": "r²SCAN", "starting_structure": "a calculated one from the Alexandria database"}, "ground_state": {"method": "r²SCAN", "program": "our DFT code", "energy_above_hull_meV_per_atom": 37, "magnetic_order": "none"}, "run_times": {"this_property": ["Our DFT code, r²SCAN single point with Bader charges (10 atoms, 432 k-points): 50 s on 4 vCPUs (AMD EPYC)."]}}